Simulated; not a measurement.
{"formula": "Ba3(BO3)As", "space_group": "P6_3/mmc", "property": "point defect", "of": {"defect": "C on As's site"}, "method": {"name": "r²SCAN supercell at one k-point, searched from several starting structures in PBEsol, relaxed in VASP, given its energies by single points in our DFT code, corrected for its size, and set against HSE06's band edges", "program": "VASP 6.6.1 for the supercells' structures, with our DFT code for their energies, our DFT code for the band edges and the permittivity, and pydefect 0.10.1 for the correction", "known_error": "Twenty-four acceptors' levels were 0.26 eV from measured ones on average, and mostly too deep, and localised holes were up to 0.8 eV too deep; formation energies were 0.5 eV off for Schottky and Frenkel pairs, nearly all in halides, and a like calculation of neutral oxygen vacancies was 0.8 eV off. All those tests but the oxygen vacancies' had VASP's energies for the supercells, and not our DFT code's. The cells weren't relaxed again in our DFT code, which would usually change the energies only slightly. A capture's relaxation and emission peak are more sensitive to that."}, "notes": ["Charges from +3 to −1 were calculated, in a supercell of 48 atoms whose images lie 9.6 Å apart. There, at one mean-value k-point, away from Γ, VASP relaxed 14 defect structures with PBEsol, and then, with r²SCAN, the best at each charge that the defect held. A relaxation stops, often at its first step in the second functional, once it is predicted to gain under 4 meV more in the first or 8 meV in the second, and that gain is counted. One that runs out of steps may have up to 50 meV left. The size correction (after Kumagai and Oba) uses a static permittivity of 13.6 to 15.2 by axis.", "O₂ is taken as no richer than at 1000 K and 1 bar, and all else is at 0 K.", "The remaining notes are on the crystal's structure and ground state.", "The gap in r²SCAN is typically 20 to 30% too narrow, by our tests."], "caution": "Some of these results are doubtful; see the notes after them.", "structure": {"cell": {"a": 5.534, "c": 13.914}, "sites": [["Ba", "2b", 0, 0, 0.25], ["Ba", "4f", "1/3", "2/3", 0.6021], ["B", "2c", "1/3", "2/3", 0.25], ["As", "2a", 0, 0, 0], ["O", "6h", 0.4782, 0.9564, 0.25]], "relaxed_in": "r²SCAN", "starting_structure": "a measured one from the Crystallography Open Database"}, "values": {"host_band_gap_eV": 2.29, "stable_charges": [2, 1, 0, -1], "transition_levels": [{"charges": "+2/+1", "above_valence_band_eV": 0.16, "below_conduction_band_eV": 2.13}, {"charges": "+1/0", "above_valence_band_eV": null, "below_conduction_band_eV": null}, {"charges": "0/-1", "above_valence_band_eV": 1.37, "below_conduction_band_eV": 0.92, "kind": "hole localised at the defect"}], "formation_energy_with_fermi_level_at_valence_band_top_eV": {"+2": 2.32, "+1": null, "0": 3.24, "-1": 4.61}, "formation_energy_with_fermi_level_in_mid_gap_eV": 3.24, "growth_for_these_energies": {"favours_the_defect": "most", "chemical_potentials_from_elements_at_0_K_eV": {"C": -0.19, "As": -3.24}, "in_equilibrium_with": ["solid Ba₃(BO₃)₂ from our own calculations", "solid BaB₆ from the Materials Project", "solid BaO from the Materials Project", "solid BaBC₅ from our own calculations"]}, "unpaired_electrons": {"+2": 3, "+1": null, "0": 1, "-1": 0}, "capture_of_a_carrier": {"charge_before": 0, "captures": "electron", "zero_phonon_line_eV": 0.93, "relaxation_energy_eV": 0.52, "mean_phonon_energy_meV": 26, "huang_rhys_factor": 20.1, "classical_barrier_to_nonradiative_capture_eV": 0.08, "emission_peak_if_radiative_eV": 0.41, "emission_width_at_300_K_eV": 0.4}}, "ground_state": {"method": "r²SCAN", "program": "our DFT code", "energy_above_hull_meV_per_atom": 0, "magnetic_order": "none"}, "notes_on_the_results": {"notes": ["Aligned by the mean electrostatic potential, HSE06's valence-band top lies 0.30 eV below r²SCAN's, and its conduction-band bottom 0.20 eV above r²SCAN's, whose gap is 1.80 eV with the supercell's settings. Unless it is said below, a deep level stays put while those edges move, so its depth changes by that edge's shift.", "The formation energies and levels are from single points in our DFT code with r²SCAN, at the same k-point, on the structures that VASP relaxed: the perfect cell's and the defect's at charges of +2, +1, 0 and −1, and also as the trapped hole distorts it. The elements' energies are our DFT code's too, as the chemical potentials are. The structures, the spins, the orbitals that decide which states count and the relaxation that follows a capture are VASP's. So are r²SCAN's own gap and band edges above.", "The level (+1/0) isn't settled, since if the localised hole comes out too deep, it comes out too near the valence band. At the level (0/−1) the hole is localised on a single C (one with 6 Ba neighbours). Its energy is taken from the orbital that it empties, in the distorted cell with that orbital filled, since r²SCAN would spread it out, and moves with the valence-band top from r²SCAN to HSE06.", "At a charge of −1, it has 8 Ba at 2.96 to 3.68 Å, where As had 8 Ba at 3.49 Å. At a charge of +1, with two unpaired electrons and 86% of the atoms' spin on one C, it has 6 Ba at 3.14 to 3.82 Å, where As had 8 Ba at 3.49 Å (of which 2 Ba are now 3.86 to 3.92 Å away), and lies 0.5 Å off the site. At a charge of +2, with three unpaired electrons and 90% of the atoms' spin on one C, it has 8 Ba at 3.53 to 3.69 Å, where As had 8 Ba at 3.49 Å. At a charge of 0 the defect has the localised hole. 56% of its orbital is on one C, with 22% in all on two Ba nearby. The C's 6 bonds to Ba, of 2.96 to 3.64 Å, change by between −0.08 and +0.55 Å. The C moves 0.31 Å relative to those neighbours.", "At a charge of 0 the defect can capture an electron from the conduction-band bottom, which frees 0.93 eV. The atoms then move, and give 0.52 eV to phonons, so the emission peaks at 0.41 eV. Of that relaxation, 0.25 eV is the correction for the cell's size, mostly for the ions' polarisation beyond it. The motion and its forces are only those within the cell. By the forces that set off that motion, the phonons' mean energy is 26 meV, and so the Huang–Rhys factor is 20. That makes the band 0.27 eV wide at half its height in the cold, and 0.40 eV at 300 K. The two states' parabolas cross 0.08 eV up, which is the classical barrier to capture without light. Any error in HSE06's gap passes into these energies. Stiff modes rule the phonons' mean energy, so the Huang–Rhys factor is a lower bound. In our tests in GaN, this method's emission peaks were 0.15 to 0.9 eV too low.", "That near the valence-band top, and at so high a charge, (+2/+1) may not lie in the gap at all, given the error of the correction for the cell's size.", "The level (+2/+1) lies inside r²SCAN's own valence band, and would leave the gap if it moved with that edge to HSE06's. Each charge's spin was chosen in PBEsol, at a k-point that splits degenerate levels, so a higher one may be the true one. Only the nearest neighbours are listed, so longer bonds may be left out.", "With two or more holes, this defect may have a lower structure than the search found, since the atoms around it can then bond or move in more ways than were tried. So the values that this is likeliest to change aren't given, and the others are for the structures that were found."]}, "run_times": {"this_property": ["Our DFT code, r²SCAN single point, 7 runs: from 8 s (16 atoms, 32 k-points) to 72 s (48 atoms, 1 k-point, spin-polarised, charged cell) on 4 vCPUs, summing to 3.5 min.", "Our DFT code, HSE06 single point with band energies (16 atoms, 32 k-points, bands at 1 k-point): 52 s on 16 vCPUs (AMD EPYC).", "Our DFT code, r²SCAN single point with band energies, 2 runs (16 atoms, 81 k-points): 14 s (bands at 4 k-points) and 15 s (bands at 13 k-points) on 4 vCPUs.", "Our DFT code, r²SCAN DFPT Γ-point phonons, permittivity and Born charges with their ground state (16 atoms, 50 k-points, further k-points of its own for the field's response): 59 s on 16 vCPUs (AMD EPYC).", "pydefect, finite-size charge corrections, 24 runs: 2 to 3 s each on 4 vCPUs, summing to 55 s.", "Its runs, timed or not, include those on the perfect crystal, and any on an element, but not those behind its hull of competing phases."]}}